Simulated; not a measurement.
{"formula": "Au3GeP7", "space_group": "P2_1/m", "property": "Seebeck coefficient against doping and temperature", "of": {"carriers": "holes"}, "method": {"name": "Boltzmann equation at a constant relaxation time, on HSE06's bands with spin–orbit coupling, as our own script fitted them to its levels and r²SCAN's", "program": "The DFT code and BoltzTraP2 26.3.1", "known_error": "In our tests on five undoped semimetals at 300 K, it had the wrong sign in two, and missed the measured coefficients by 8 to 79 μV/K, while it gave another, Fe₂VAl, a false gap of about 1 eV. In later tests with the DFT code on ScAs and WSi₂, whose bands overlap by over 1 eV, it had the right signs, and missed their small coefficients by up to 7 μV/K. Our only test on a doped crystal whose bands overlap by over 0.1 eV in r²SCAN was Cu₃SbSe₄, which is really a semiconductor, and there it missed measured coefficients by up to 370 μV/K."}, "notes": ["BoltzTraP2 interpolated the bands from 500 k-points that symmetry leaves distinct, and misses further points near the edges by about 2 meV.", "Each mass is that of one parabolic band with as many holes and the same conductivity or Seebeck coefficient. Those are of the holes alone, and count the undoped crystal's own among them.", "The values without an axis are for grains of all orientations side by side. In so low a symmetry the axes are the conductivity's principal ones, which are found anew at each doping and temperature.", "While one sign of carrier conducts, the coefficient depends on how the relaxation time changes with energy, and not on its length. The second set of values has scattering in proportion to the density of states, which in doped crystals missed measurements by more, nearly always falling short, and sometimes had the wrong sign. Among undoped semimetals it had the measured sign in CoSi, NbP, NbAs, TaAs and ScAs, but on r²SCAN's bands not in Fe₂VAl.", "Doping only moves the Fermi level in the static crystal's bands, which is crude at 10²¹ per cm³. Phonon drag and polarons are left out, and whether the crystal can be so doped or so heated isn't calculated."], "caution": "Some of these results are doubtful; see the notes after them.", "values": {"net_doping_per_cm3": [1e+18, 1e+19, 1e+20, 1e+21], "seebeck_coefficient_microvolt_per_K": {"300 K": [-10, 13, 93, 27], "600 K": [-6, 6, 94, 52], "900 K": [-6, 1, 65, 72]}, "seebeck_coefficient_with_scattering_by_density_of_states_microvolt_per_K": {"300 K": [-48, -35, 30, 19], "600 K": [-57, -53, -2, 33], "900 K": [-51, -49, -22, 40]}, "seebeck_coefficient_by_axis_microvolt_per_K": {"best conducting": {"300 K": [55, 76, 111, 22], "600 K": [80, 91, 140, 42], "900 K": [87, 93, 131, 59]}, "second": {"300 K": [-118, -113, 92, 37], "600 K": [-139, -138, 50, 69], "900 K": [-146, -145, -118, 95]}, "third": {"300 K": [93, 104, 14, 39], "600 K": [91, 101, -4, 76], "900 K": [80, 87, 126, 96]}}, "conductivity_over_relaxation_time_1e18_per_ohm_m_s": {"300 K": [3.3, 3.3, 6.4, 46], "600 K": [6.6, 6.5, 8.1, 45], "900 K": [10, 10, 11, 43]}, "conductivity_over_relaxation_time_by_axis_1e18_per_ohm_m_s": {"best conducting": {"300 K": [4.4, 4.6, 12, 93], "600 K": [8.9, 9.2, 15, 89], "900 K": [14, 14, 19, 83]}, "second": {"300 K": [4.0, 3.5, 4.5, 34], "600 K": [7.9, 7.4, 5.0, 34], "900 K": [12, 12, 8.9, 34]}, "third": {"300 K": [1.5, 1.7, 2.6, 11], "600 K": [2.8, 3.0, 4.5, 11], "900 K": [4.7, 4.8, 6.2, 12]}}, "undoped_seebeck_coefficient_microvolt_per_K": {"300 K": -13, "600 K": -8, "900 K": -7}, "undoped_seebeck_coefficient_with_scattering_by_density_of_states_microvolt_per_K": {"300 K": -49, "600 K": -57, "900 K": -51}, "undoped_seebeck_coefficient_by_axis_microvolt_per_K": {"best conducting": {"300 K": 52, "600 K": 79, "900 K": 87}, "second": {"300 K": -119, "600 K": -139, "900 K": -146}, "third": {"300 K": 91, "600 K": 90, "900 K": 79}}, "undoped_conductivity_over_relaxation_time_1e18_per_ohm_m_s": {"300 K": 3.3, "600 K": 6.6, "900 K": 10}, "undoped_conductivity_over_relaxation_time_by_axis_1e18_per_ohm_m_s": {"best conducting": {"300 K": 4.3, "600 K": 8.9, "900 K": 14}, "second": {"300 K": 4.1, "600 K": 8.0, "900 K": 13}, "third": {"300 K": 1.5, "600 K": 2.8, "900 K": 4.7}}, "undoped_carriers_of_each_sign_per_cm3": {"300 K": 2e+19, "600 K": 4.6e+19, "900 K": 8.2e+19}, "fermi_level_below_the_valence_band_top_eV": {"300 K": [0.02, 0.03, 0.09, 0.35], "600 K": [0.01, 0.01, 0.07, 0.34], "900 K": [-0.01, 0.0, 0.05, 0.33]}, "conductivity_mass_in_electron_masses": {"300 K": [0.42, 0.42, 0.46, 0.61], "600 K": [0.48, 0.49, 0.51, 0.63], "900 K": [0.54, 0.54, 0.55, 0.66]}, "seebeck_mass_in_electron_masses": {"300 K": [0.78, 0.78, 0.85, 0.9], "600 K": [0.9, 0.9, 0.94, 0.88], "900 K": [0.94, 0.94, 0.95, 0.85]}, "highest_power_factor_over_relaxation_time_1e10_W_per_m_K2_s": {"300 K": 7.2, "600 K": 19, "900 K": 28}, "doping_at_that_power_factor_per_cm3": {"300 K": 3e+20, "600 K": 4e+20, "900 K": 6e+20}, "seebeck_coefficient_at_that_power_factor_microvolt_per_K": {"300 K": 70, "600 K": 97, "900 K": 101}, "with_a_coefficient_of_at_least_100_microvolt_per_K": {"highest_power_factor_over_relaxation_time_1e10_W_per_m_K2_s": {"600 K": 19}, "doping_at_that_power_factor_per_cm3": {"600 K": 4e+20}, "seebeck_coefficient_at_that_power_factor_microvolt_per_K": {"600 K": 100}}, "overlap_of_these_bands_eV": 0.04}, "structure": {"cell": {"a": 6.237, "b": 10.892, "c": 6.345, "beta": 108.16}, "sites": [["Au", "2e", 0.0674, 0.25, 0.3053], ["Au", "4f", 0.3122, 0.6064, 0.6904], ["Ge", "2e", 0.6956, 0.25, 0.9557], ["P", "2e", 0.2861, 0.25, 0.7163], ["P", "4f", 0.1686, 0.0794, 0.831], ["P", "4f", 0.2014, 0.5962, 0.2854], ["P", "4f", 0.283, 0.0884, 0.1944]], "relaxed_in": "r²SCAN", "starting_structure": "a guess, made by putting other elements into another crystal's structure, and relaxing or resizing it with learned potentials"}, "ground_state": {"method": "r²SCAN", "program": "dft", "energy_above_hull_meV_per_atom": 23, "magnetic_order": "none"}, "notes_on_the_results": {"notes": ["The bands are r²SCAN's, corrected by a fit to HSE06's own levels at 49 k-points. Near the edges the fit misses a point that is left out of it by about 14 meV, on average.", "The bands have an overlap of 0.04 eV, against an overlap of 0.30 eV in r²SCAN with spin–orbit coupling. A narrow gap or an overlap can change much with the method, and these results with it. HSE06 was made self-consistent on a thin k-mesh, which can widen a narrow gap by about 0.05 eV.", "Within 0.3 eV of their top, the valence bands have maxima at a point near k = (0.53, 0, −0.38) (2 valleys). Here k is in the reciprocal axes of the conventional cell. Near the valence band's top the fit misses one of HSE06's own levels by 35 meV, so a valley there may be only the fit's, and the holes' masses and coefficients may be well off. Valleys with a barrier of under 15 meV between them count as one.", "If the real crystal has a gap, even HSE06 may leave it too narrow or closed, since the structure was relaxed without one, which can move the bonds that set it.", "The undoped crystal's own electrons and holes change the coefficient by 10 μV/K or more up to 10²⁰ per cm³ at 300 K, up to 10²⁰ at 600 K and up to 10²⁰ at 900 K, and the second set's often at heavier doping and lower temperature too. Those values, of which some even have their sign reversed, hang on the overlap, and on giving electrons and holes the same relaxation time.", "The undoped values hang on the overlap, and the coefficient above all on the assumption that electrons and holes have the same relaxation time.", "The highest power factor is sought among the dopings of 10¹⁷ to 10²¹ per cm³ that give the coefficient the carriers' own sign, and leave the Fermi level within 0.5 eV of the overlap. At 300 and 600 K its coefficient is under 100 μV/K in size, so the carriers' own conduction of heat would leave a poor thermoelectric."]}, "run_times": {"this_property": ["r²SCAN+SOC single point with band energies, 16 runs (22 atoms, 144 k-points): from 57 s (bands at 8 k-points) to 2.4 min (bands at 65 k-points) on 16 vCPUs (Intel Xeon), summing to 25 min.", "Gaussian-process model of a hybrid's correction to the bands, 4 runs: 1 to 3 s each on 4 vCPUs, summing to 6 s.", "HSE06+SOC single point with band energies, 7 runs (22 atoms, 12 k-points, bands at 6 k-points, light settings): 50 s to 2.0 min each on 32 vCPUs, summing to 9.2 min.", "BoltzTraP2, band interpolation and Boltzmann transport (22 atoms, 9 bands, 500 irreducible k-points): 15 s on 4 vCPUs (AMD EPYC).", "BoltzTraP2, band interpolation and search for valleys (22 atoms, 9 bands, 500 irreducible k-points): 12 s on 4 vCPUs (AMD EPYC).", "Together these used 12 vCPU-hours."]}}